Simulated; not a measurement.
{"formula": "Sr3Ni2Zn9", "space_group": "Immm", "property": "Bader charges", "method": {"name": "r²SCAN, with Bader's analysis of the density", "program": "our DFT code", "known_error": "In our tests on over 100 crystals, our DFT code's and VASP's mean charges of an element differed by 0.01 e in the median, and by about 0.3 e at most, in perchlorates, where our DFT code's match a calculation with all the electrons."}, "notes": ["Sites are numbered by element in the order of the structure's list, and are given only where an element's atoms differ by 0.05 e or more.", "A Bader charge is not an oxidation state: in a salt it's usually smaller, and in an alloy it also counts how the atoms share the space.", "Our own script averages the atoms' charges, and gives any maximum of the density on a bond between two like atoms of a non-metal or metalloid to those atoms.", "Electrons between the atoms, as in an electride, count as an atom's unless the density has a maximum there."], "structure": {"cell": {"a": 4.273, "b": 10.086, "c": 12.589}, "sites": [["Sr", "2a", 0, 0, 0], ["Sr", "4i", 0, 0, 0.3024], ["Ni", "4h", 0, 0.199, 0.5], ["Zn", "2d", 0.5, 0, 0.5], ["Zn", "8l", 0, 0.2885, 0.1076], ["Zn", "8l", 0, 0.3203, 0.3289]], "relaxed_in": "r²SCAN", "starting_structure": "a calculated one from the Alexandria database"}, "values": {"mean_charges_e": {"Sr": 1.33, "Ni": -0.48, "Zn": -0.34}, "charges_of_unlike_sites_e": {"Sr1": 1.36, "Sr2": 1.31, "Zn1": -0.25, "Zn2": -0.28, "Zn3": -0.41}, "mean_basin_volumes_Å3": {"Sr": 19.4, "Ni": 17.1, "Zn": 19.9}}, "ground_state": {"method": "r²SCAN", "program": "our DFT code", "energy_above_hull_meV_per_atom": 69, "magnetic_order": "none"}, "run_times": {"this_property": ["Our DFT code, r²SCAN single point with Bader charges (14 atoms, 324 k-points): 16 s on 16 vCPUs (AMD EPYC)."]}}